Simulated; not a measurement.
{"formula": "MoN", "space_group": "P6_3mc", "property": "the elastic constants, and the bulk, shear and Young's moduli", "method": {"name": "small strains, starting from the crystal as relaxed in SCAN", "program": "VASP 6.6.1", "run_in": "SCAN", "as_run": ["VASP strained the relaxed crystal, in SCAN."], "in_general": "The cell is strained slightly along each independent direction, its atoms are relaxed, and the elastic constants are read from the stresses, in the ground state's own method and magnetic order. The moduli are Hill's means for a dense polycrystal at 0 K. They say how a perfect crystal gives at first, and nothing of when it yields or breaks. Our DFT code, VASP or ABINIT gives the forces and stresses, and our own scripts fit the constants to them. Outside our DFT code they also relax the atoms, and they correct VASP's stress for its cutoff."}, "notes": ["VASP strained the relaxed crystal, in SCAN."], "caution": "Some of these results are doubtful; see the notes after them.", "values": {"bulk_modulus_in_GPa": null, "shear_modulus_in_GPa": null, "Young's_modulus_in_GPa": null}, "structure": {"cell": {"a": 5.72, "c": 5.641}, "sites": [["Mo", "2a", 0, 0, 0], ["Mo", "6c", 0.4855, 0.5145, 0.0054], ["N", "2b", "1/3", "2/3", 0.7294], ["N", "6c", 0.1666, 0.8334, 0.2618]], "relaxed_in": "SCAN", "starting_structure": "a measured one from the Crystallography Open Database"}, "notes_on_the_results": {"notes": ["Stiffness: no reliable result. Two cells with opposite strains lie on average 5.72 meV per atom lower than they would if their stress were linear in the strain, so the stresses give no reliable elastic constants. That happens where a strain of that size tips the atoms towards another arrangement.", "A linear fit to the stresses all the same gives, in GPa, C₁₁ = 533, C₁₂ = 210, C₁₃ = 238, C₃₃ = 757, C₄₄ = 272 (atoms relaxed under strains of about 2%, x along a and y in the plane of a and b). Hill's mean of those gives a bulk modulus of 350 GPa and a shear modulus of 211 GPa. These numbers may be far off, and don't count as results."]}, "run_times": {"this_calculation": ["The learned potential PET-OMat, finite-difference Hessian to precondition DFT's relaxation, 5 runs (16 atoms): 8 to 18 s each on 4 vCPUs, summing to 72 s.", "VASP, SCAN relaxation in a fixed cell for the elastic constants, 3 runs (16 atoms, 10×10×10 k-mesh): from 24 min (3 steps) to 28 min (4 steps) on 16 vCPUs (AMD EPYC), summing to 77 min.", "VASP, SCAN relaxation in a fixed cell for the elastic constants, 2 runs (16 atoms, 10×10×10 k-mesh): 1.7 h (10 steps) and 2.9 h (16 steps) on 32 vCPUs (AMD EPYC).", "VASP, SCAN single point for the elastic constants (16 atoms, 10×10×10 k-mesh): 11 min on 16 vCPUs (AMD EPYC).", "Together these used 171 vCPU-hours."]}}